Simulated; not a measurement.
{"material": "amorphous LaPO₄ on GaN", "family": "amorphous insulators on GaN and silicon carbide", "design": {"channel": "GaN", "host": "P", "guest": "La", "share": 0.5, "nitrogen": 0}, "what": "one periodic stack of amorphous LaPO₄ and GaN(0001), with two interfaces", "formula": "Ga120La18H18N120O81P18", "method": "Quenched from the melt with the learned potential PET-MAD, and partly relaxed in r²SCAN with the channel's inner planes held. The barriers use this stack's line-up, HSE06 edges for the channel, and dielectric-dependent PBE0 edges for the vibrating glass. The channel is two mirrored halves, whose backs are capped with hydrogen and face each other across a gap.", "check_against_measurements": {"summary": "Barriers for holes were compared with 18 photoemission values from three groups, mostly of simple oxides on GaN. A change of insulator within one group's values was 0.63 eV off, against 1.03 eV for predicting no change, but among the metal oxides alone it was hardly better than predicting no change. Barriers for electrons failed the same check (1.6 eV off, no better than no change), and oxynitrides, the interface's own dipole and the other properties are unchecked.", "properties": {"barrier for holes": {"bar": "missed, with an error in a change of 0.63 eV, where 0.5 was allowed and predicting no change gives 1.03", "least_change_taken_as_resolved": "0.65 eV"}}, "failed": {"barrier for electrons": "an error in a change of 1.63 eV, against a bar of 0.50 and 1.60 for predicting no change"}}, "known_limit": "Against 12 measured cases on GaN and SiC, ten of this method's conduction edges were within about 0.8 eV, as often high as low. MgO's was about 3 eV too low, and that of an oxide of Al and Ti 1.5 eV too high. So a change in the barrier for electrons between insulators was no better than predicting none.", "caveats": ["By our own rule, a cell is partly crystallised if its cations' strongest Bragg peak is over half a perfect crystal's. Glassy ones have 0.15 to 0.4 of it, and some lie between.", "The hybrid's gaps of these glasses can miss those of real films by about 2 eV either way. Silica's is 9.9 eV against a measured 8.9 (Afanas'ev and Stesmans, 2000), and MgO's barriers on GaN are 2.3 eV for holes and 0.1 for electrons, against a measured 1.2 and 2.8 (Supardan and colleagues, 2019)."], "against_photoemission": "This very pair wasn't compared. In the check's La₂O₃ on GaN, the barrier for holes is 0.97 eV below one group's measured value. This design may miss by another amount.", "quench_ps": 13.8, "partly_crystallised": false, "strongest_bragg_peak_of_the_cations": 0.316, "barriers_ev": {"electrons": 3.134, "holes": 1.207}, "r2scan_gap_at_one_k_point_ev": 2.139, "largest_force_left_ev_angstrom": 0.202, "structure_from_learned_potential": {"lattice_angstrom": [[9.567, 5.524, 0.0], [-9.567, 5.524, 0.0], [0.0, 0.0, 46.982]], "sites_fractional": [["Ga", 0.0022, 0.5029, 0.5992], ["Ga", 0.1684, 0.8313, 0.5979], ["Ga", 0.9957, 0.9952, 0.5936], ["Ga", 0.168, 0.3317, 0.5991], ["Ga", 0.3341, 0.6635, 0.5981], ["Ga", 0.3385, 0.1679, 0.5952], ["Ga", 0.4984, 0.4977, 0.5959], ["Ga", 0.6657, 0.8334, 0.5948], ["Ga", 0.5007, 0.0015, 0.5976], ["Ga", 0.6676, 0.3334, 0.5932], ["Ga", 0.8318, 0.6672, 0.5956], ["Ga", 0.834, 0.1687, 0.5973], ["N", 0.1687, 0.6665, 0.5841], ["N", 0.3321, 0.9989, 0.5836], ["N", 0.1667, 0.1635, 0.5845], ["N", 0.3322, 0.4962, 0.5835], ["N", 0.4991, 0.832, 0.5835], ["N", 0.5003, 0.3334, 0.5813], ["N", 0.6647, 0.6652, 0.5829], ["N", 0.8319, 0.0018, 0.5826], ["N", 0.6685, 0.1668, 0.5829], ["N", 0.8362, 0.5028, 0.5837], ["N", 0.0012, 0.8303, 0.583], ["N", 0.0021, 0.335, 0.5847], ["Ga", 0.167, 0.6665, 0.5425], ["Ga", 0.3331, 0.9993, 0.542], ["Ga", 0.1673, 0.1674, 0.5419], ["Ga", 0.3328, 0.4996, 0.5421], ["Ga", 0.499, 0.8327, 0.542], ["Ga", 0.4998, 0.3336, 0.5406], ["Ga", 0.6661, 0.6661, 0.5413], ["Ga", 0.8326, 0.0008, 0.5411], ["Ga", 0.6668, 0.1657, 0.5415], ["Ga", 0.835, 0.5009, 0.5417], ["Ga", 0.0009, 0.8325, 0.5414], ["Ga", 0.0006, 0.334, 0.5427], ["N", 0.0, 0.5, 0.5283], ["N", 0.1667, 0.8333, 0.5283], ["N", 0.0, 0.0, 0.5283], ["N", 0.1667, 0.3333, 0.5283], ["N", 0.3333, 0.6667, 0.5283], ["N", 0.3333, 0.1667, 0.5283], ["N", 0.5, 0.5, 0.5283], ["N", 0.6667, 0.8333, 0.5283], ["N", 0.5, 0.0, 0.5283], ["N", 0.6667, 0.3333, 0.5283], ["N", 0.8333, 0.6667, 0.5283], ["N", 0.8333, 0.1667, 0.5283], ["Ga", 0.0, 0.5, 0.4866], ["Ga", 0.1667, 0.8333, 0.4866], ["Ga", 0.0, 0.0, 0.4866], ["Ga", 0.1667, 0.3333, 0.4866], ["Ga", 0.3333, 0.6667, 0.4866], ["Ga", 0.3333, 0.1667, 0.4866], ["Ga", 0.5, 0.5, 0.4866], ["Ga", 0.6667, 0.8333, 0.4866], ["Ga", 0.5, 0.0, 0.4866], ["Ga", 0.6667, 0.3333, 0.4866], ["Ga", 0.8333, 0.6667, 0.4866], ["Ga", 0.8333, 0.1667, 0.4866], ["N", 0.1667, 0.6667, 0.473], ["N", 0.3333, 1.0, 0.473], ["N", 0.1667, 0.1667, 0.473], ["N", 0.3333, 0.5, 0.473], ["N", 0.5, 0.8333, 0.473], ["N", 0.5, 0.3333, 0.473], ["N", 0.6667, 0.6667, 0.473], ["N", 0.8333, 1.0, 0.473], ["N", 0.6667, 0.1667, 0.473], ["N", 0.8333, 0.5, 0.473], ["N", 0.0, 0.8333, 0.473], ["N", 1.0, 0.3333, 0.473], ["Ga", 0.1667, 0.6667, 0.4314], ["Ga", 0.3333, 1.0, 0.4314], ["Ga", 0.1667, 0.1667, 0.4314], ["Ga", 0.3333, 0.5, 0.4314], ["Ga", 0.5, 0.8333, 0.4314], ["Ga", 0.5, 0.3333, 0.4314], ["Ga", 0.6667, 0.6667, 0.4314], ["Ga", 0.8333, 1.0, 0.4314], ["Ga", 0.6667, 0.1667, 0.4314], ["Ga", 0.8333, 0.5, 0.4314], ["Ga", 0.0, 0.8333, 0.4314], ["Ga", 1.0, 0.3333, 0.4314], ["N", 0.0, 0.5, 0.4177], ["N", 0.1667, 0.8333, 0.4177], ["N", 0.0, 0.0, 0.4177], ["N", 0.1667, 0.3333, 0.4177], ["N", 0.3333, 0.6667, 0.4177], ["N", 0.3333, 0.1667, 0.4177], ["N", 0.5, 0.5, 0.4177], ["N", 0.6667, 0.8333, 0.4177], ["N", 0.5, 0.0, 0.4177], ["N", 0.6667, 0.3333, 0.4177], ["N", 0.8333, 0.6667, 0.4177], ["N", 0.8333, 0.1667, 0.4177], ["Ga", 0.0, 0.5, 0.3761], ["Ga", 0.1667, 0.8333, 0.3761], ["Ga", 0.0, 0.0, 0.3761], ["Ga", 0.1667, 0.3333, 0.3761], ["Ga", 0.3333, 0.6667, 0.3761], ["Ga", 0.3333, 0.1667, 0.3761], ["Ga", 0.5, 0.5, 0.3761], ["Ga", 0.6667, 0.8333, 0.3761], ["Ga", 0.5, 0.0, 0.3761], ["Ga", 0.6667, 0.3333, 0.3761], ["Ga", 0.8333, 0.6667, 0.3761], ["Ga", 0.8333, 0.1667, 0.3761], ["N", 0.1667, 0.6667, 0.3625], ["N", 0.3333, 1.0, 0.3625], ["N", 0.1667, 0.1667, 0.3625], ["N", 0.3333, 0.5, 0.3625], ["N", 0.5, 0.8333, 0.3625], ["N", 0.5, 0.3333, 0.3625], ["N", 0.6667, 0.6667, 0.3625], ["N", 0.8333, 1.0, 0.3625], ["N", 0.6667, 0.1667, 0.3625], ["N", 0.8333, 0.5, 0.3625], ["N", 0.0, 0.8333, 0.3625], ["N", 1.0, 0.3333, 0.3625], ["H", 0.3333, 1.0, 0.3407], ["H", 0.1667, 0.1667, 0.3407], ["H", 0.3333, 0.5, 0.3407], ["H", 0.5, 0.8333, 0.3407], ["H", 0.6667, 0.6667, 0.3407], ["H", 0.6667, 0.1667, 0.3407], ["H", 0.8333, 0.5, 0.3407], ["H", 0.0, 0.8333, 0.3407], ["H", 1.0, 0.3333, 0.3407], ["Ga", 0.9989, 0.5016, 0.0009], ["Ga", 0.1669, 0.8376, 0.0042], ["Ga", 0.0006, 0.9971, 0.0023], ["Ga", 0.1688, 0.3313, 0.002], ["Ga", 0.3267, 0.6605, 0.9998], ["Ga", 0.3368, 0.1697, 0.0031], ["Ga", 0.4998, 0.5016, 0.9992], ["Ga", 0.6648, 0.8306, 0.0002], ["Ga", 0.496, 0.9962, 0.9998], ["Ga", 0.6699, 0.3299, 0.9976], ["Ga", 0.8282, 0.662, 0.9992], ["Ga", 0.8389, 0.1646, 0.0012], ["N", 0.1651, 0.6683, 0.0139], ["N", 0.3367, 0.0022, 0.0156], ["N", 0.1678, 0.1638, 0.0152], ["N", 0.3319, 0.4989, 0.014], ["N", 0.4946, 0.829, 0.0124], ["N", 0.5058, 0.3355, 0.0132], ["N", 0.6652, 0.6668, 0.0137], ["N", 0.8323, 0.9965, 0.0141], ["N", 0.6674, 0.1607, 0.0119], ["N", 0.8312, 0.4964, 0.0133], ["N", 0.9958, 0.8296, 0.0144], ["N", 0.0017, 0.3353, 0.0138], ["Ga", 0.1667, 0.6663, 0.0558], ["Ga", 0.3346, 0.0007, 0.0565], ["Ga", 0.1669, 0.1663, 0.0563], ["Ga", 0.3339, 0.5001, 0.0554], ["Ga", 0.4992, 0.8327, 0.0549], ["Ga", 0.5021, 0.3347, 0.055], ["Ga", 0.6666, 0.6666, 0.0551], ["Ga", 0.8327, 0.9992, 0.0557], ["Ga", 0.6666, 0.1664, 0.0547], ["Ga", 0.8326, 0.4994, 0.055], ["Ga", 0.9984, 0.8323, 0.0559], ["Ga", 0.0003, 0.3339, 0.0556], ["N", 0.0, 0.5, 0.0689], ["N", 0.1667, 0.8333, 0.0689], ["N", 0.0, 0.0, 0.0689], ["N", 0.1667, 0.3333, 0.0689], ["N", 0.3333, 0.6667, 0.0689], ["N", 0.3333, 0.1667, 0.0689], ["N", 0.5, 0.5, 0.0689], ["N", 0.6667, 0.8333, 0.0689], ["N", 0.5, 0.0, 0.0689], ["N", 0.6667, 0.3333, 0.0689], ["N", 0.8333, 0.6667, 0.0689], ["N", 0.8333, 0.1667, 0.0689], ["Ga", 0.0, 0.5, 0.1106], ["Ga", 0.1667, 0.8333, 0.1106], ["Ga", 0.0, 0.0, 0.1106], ["Ga", 0.1667, 0.3333, 0.1106], ["Ga", 0.3333, 0.6667, 0.1106], ["Ga", 0.3333, 0.1667, 0.1106], ["Ga", 0.5, 0.5, 0.1106], ["Ga", 0.6667, 0.8333, 0.1106], ["Ga", 0.5, 0.0, 0.1106], ["Ga", 0.6667, 0.3333, 0.1106], ["Ga", 0.8333, 0.6667, 0.1106], ["Ga", 0.8333, 0.1667, 0.1106], ["N", 0.1667, 0.6667, 0.1242], ["N", 0.3333, 1.0, 0.1242], ["N", 0.1667, 0.1667, 0.1242], ["N", 0.3333, 0.5, 0.1242], ["N", 0.5, 0.8333, 0.1242], ["N", 0.5, 0.3333, 0.1242], ["N", 0.6667, 0.6667, 0.1242], ["N", 0.8333, 1.0, 0.1242], ["N", 0.6667, 0.1667, 0.1242], ["N", 0.8333, 0.5, 0.1242], ["N", 0.0, 0.8333, 0.1242], ["N", 1.0, 0.3333, 0.1242], ["Ga", 0.1667, 0.6667, 0.1658], ["Ga", 0.3333, 1.0, 0.1658], ["Ga", 0.1667, 0.1667, 0.1658], ["Ga", 0.3333, 0.5, 0.1658], ["Ga", 0.5, 0.8333, 0.1658], ["Ga", 0.5, 0.3333, 0.1658], ["Ga", 0.6667, 0.6667, 0.1658], ["Ga", 0.8333, 1.0, 0.1658], ["Ga", 0.6667, 0.1667, 0.1658], ["Ga", 0.8333, 0.5, 0.1658], ["Ga", 0.0, 0.8333, 0.1658], ["Ga", 1.0, 0.3333, 0.1658], ["N", 0.0, 0.5, 0.1795], ["N", 0.1667, 0.8333, 0.1795], ["N", 0.0, 0.0, 0.1795], ["N", 0.1667, 0.3333, 0.1795], ["N", 0.3333, 0.6667, 0.1795], ["N", 0.3333, 0.1667, 0.1795], ["N", 0.5, 0.5, 0.1795], ["N", 0.6667, 0.8333, 0.1795], ["N", 0.5, 0.0, 0.1795], ["N", 0.6667, 0.3333, 0.1795], ["N", 0.8333, 0.6667, 0.1795], ["N", 0.8333, 0.1667, 0.1795], ["Ga", 0.0, 0.5, 0.2211], ["Ga", 0.1667, 0.8333, 0.2211], ["Ga", 0.0, 0.0, 0.2211], ["Ga", 0.1667, 0.3333, 0.2211], ["Ga", 0.3333, 0.6667, 0.2211], ["Ga", 0.3333, 0.1667, 0.2211], ["Ga", 0.5, 0.5, 0.2211], ["Ga", 0.6667, 0.8333, 0.2211], ["Ga", 0.5, 0.0, 0.2211], ["Ga", 0.6667, 0.3333, 0.2211], ["Ga", 0.8333, 0.6667, 0.2211], ["Ga", 0.8333, 0.1667, 0.2211], ["N", 0.1667, 0.6667, 0.2347], ["N", 0.3333, 1.0, 0.2347], ["N", 0.1667, 0.1667, 0.2347], ["N", 0.3333, 0.5, 0.2347], ["N", 0.5, 0.8333, 0.2347], ["N", 0.5, 0.3333, 0.2347], ["N", 0.6667, 0.6667, 0.2347], ["N", 0.8333, 1.0, 0.2347], ["N", 0.6667, 0.1667, 0.2347], ["N", 0.8333, 0.5, 0.2347], ["N", 0.0, 0.8333, 0.2347], ["N", 1.0, 0.3333, 0.2347], ["H", 0.3333, 1.0, 0.2565], ["H", 0.1667, 0.1667, 0.2565], ["H", 0.3333, 0.5, 0.2565], ["H", 0.5, 0.8333, 0.2565], ["H", 0.6667, 0.6667, 0.2565], ["H", 0.6667, 0.1667, 0.2565], ["H", 0.8333, 0.5, 0.2565], ["H", 0.0, 0.8333, 0.2565], ["H", 1.0, 0.3333, 0.2565], ["O", 0.6741, 0.0062, 0.9201], ["O", 0.7976, 0.4762, 0.903], ["O", 0.0144, 0.7317, 0.6804], ["P", 0.8514, 0.7187, 0.7665], ["La", 0.3447, 0.178, 0.7988], ["P", 0.9587, 0.2327, 0.8588], ["O", 0.0641, 0.0553, 0.717], ["O", 0.5601, 0.1964, 0.8965], ["P", 0.5155, 0.3392, 0.6454], ["O", 0.248, 0.7537, 0.6803], ["O", 0.0854, 0.0354, 0.8197], ["O", 0.4771, 0.6493, 0.7482], ["La", 0.2668, 0.6775, 0.7427], ["La", 0.1655, 0.1297, 0.878], ["O", 0.9144, 0.2364, 0.8275], ["O", 0.5285, 0.0917, 0.7869], ["O", 0.2816, 0.2738, 0.705], ["P", 0.4742, 0.7575, 0.8441], ["O", 0.0157, 0.9009, 0.8868], ["O", 0.008, 0.0196, 0.9621], ["O", 0.9248, 0.0816, 0.8646], ["O", 0.1808, 0.8956, 0.9655], ["O", 0.0256, 0.1618, 0.9189], ["O", 0.2446, 0.5554, 0.781], ["La", 0.0793, 0.3346, 0.7876], ["O", 0.5748, 0.1571, 0.7343], ["O", 0.8946, 0.1705, 0.9619], ["La", 0.9831, 0.7816, 0.9289], ["La", 0.4916, 0.8512, 0.665], ["La", 0.8227, 0.9816, 0.7215], ["O", 0.379, 0.2056, 0.6356], ["O", 0.8391, 0.8516, 0.6783], ["O", 0.4077, 0.9112, 0.749], ["O", 0.6821, 0.3119, 0.9589], ["O", 0.2956, 0.0021, 0.9194], ["O", 0.8299, 0.6639, 0.9611], ["P", 0.3189, 0.0097, 0.9513], ["P", 0.1643, 0.8243, 0.6703], ["La", 0.1476, 0.1189, 0.666], ["O", 0.8283, 0.784, 0.7408], ["O", 0.5079, 0.4682, 0.6353], ["O", 0.1628, 0.7067, 0.9253], ["P", 0.654, 0.8605, 0.9292], ["O", 0.3379, 0.3269, 0.9022], ["La", 0.5414, 0.3866, 0.9318], ["O", 0.4734, 0.6182, 0.847], ["O", 0.4829, 0.7973, 0.8128], ["O", 0.5984, 0.7981, 0.7066], ["O", 0.8437, 0.625, 0.8582], ["O", 0.9664, 0.1718, 0.6808], ["O", 0.6502, 0.3477, 0.6324], ["O", 0.0094, 0.5136, 0.9605], ["O", 0.5026, 0.0009, 0.6352], ["P", 0.7377, 0.5096, 0.8764], ["O", 0.6684, 0.0166, 0.7594], ["O", 0.3504, 0.7451, 0.8617], ["O", 0.1651, 0.8398, 0.6372], ["P", 0.824, 0.8316, 0.647], ["O", 0.7673, 0.8359, 0.917], ["O", 0.569, 0.5552, 0.71], ["O", 0.155, 0.2857, 0.9635], ["O", 0.2306, 0.9714, 0.6823], ["O", 0.9454, 0.0611, 0.7786], ["P", 0.9572, 0.9663, 0.8007], ["O", 0.6512, 0.8543, 0.9617], ["La", 0.5153, 0.3311, 0.7288], ["P", 0.0252, 0.16, 0.9506], ["P", 0.839, 0.1793, 0.6691], ["La", 0.8324, 0.5139, 0.6718], ["O", 0.4878, 0.4983, 0.9613], ["O", 0.8178, 0.8969, 0.8172], ["O", 0.1191, 0.2809, 0.7413], ["O", 0.9393, 0.6434, 0.7595], ["P", 0.5436, 0.0453, 0.7562], ["P", 0.1789, 0.193, 0.7297], ["O", 0.7769, 0.4603, 0.725], ["O", 0.2745, 0.6226, 0.9613], ["O", 0.1245, 0.4653, 0.9209], ["O", 0.9561, 0.9586, 0.6331], ["La", 0.8256, 0.2852, 0.9245], ["O", 0.4392, 0.9822, 0.9596], ["O", 0.6909, 0.8299, 0.6352], ["O", 0.5827, 0.1115, 0.8494], ["O", 0.8192, 0.6953, 0.636], ["O", 0.5428, 0.3415, 0.6768], ["O", 0.2755, 0.3353, 0.8071], ["O", 0.4038, 0.1833, 0.8545], ["O", 0.3408, 0.647, 0.6365], ["La", 0.4566, 0.9288, 0.8969], ["O", 0.3517, 0.1547, 0.9627], ["O", 0.7275, 0.6336, 0.7848], ["O", 0.1708, 0.3167, 0.6378], ["O", 0.7126, 0.0576, 0.6837], ["O", 0.0324, 0.5432, 0.7233], ["La", 0.4653, 0.5476, 0.7935], ["O", 0.8301, 0.163, 0.6366], ["P", 0.5064, 0.6452, 0.7161], ["La", 0.3247, 0.5083, 0.892], ["La", 0.163, 0.4867, 0.6656], ["O", 0.119, 0.3257, 0.863], ["O", 0.8769, 0.2765, 0.8779], ["La", 0.689, 0.0378, 0.8117], ["O", 0.2621, 0.1612, 0.7517], ["O", 0.5011, 0.37, 0.7765], ["O", 0.0011, 0.5164, 0.638], ["O", 0.5083, 0.7555, 0.9162], ["O", 0.8607, 0.3207, 0.6786], ["O", 0.8982, 0.3986, 0.7657], ["O", 0.3615, 0.5975, 0.7017], ["La", 0.8031, 0.8221, 0.8662], ["P", 0.5485, 0.2132, 0.8641], ["O", 0.6275, 0.544, 0.8874], ["P", 0.9061, 0.4978, 0.7429], ["P", 0.1469, 0.5808, 0.9418], ["O", 0.6079, 0.8786, 0.8584], ["O", 0.6603, 0.3711, 0.8563], ["O", 0.9714, 0.8443, 0.7855]]}, "structure_after_r2scan": {"lattice_angstrom": [[9.567, 5.524, 0.0], [-9.567, 5.524, 0.0], [0.0, 0.0, 46.982]], "sites_fractional": [["Ga", 0.0023, 0.5046, 0.5994], ["Ga", 0.1694, 0.8326, 0.5979], ["Ga", 0.9989, 0.9985, 0.594], ["Ga", 0.169, 0.3336, 0.5993], ["Ga", 0.3366, 0.6665, 0.5983], ["Ga", 0.3383, 0.1679, 0.5952], ["Ga", 0.4992, 0.4976, 0.5968], ["Ga", 0.6675, 0.8355, 0.5958], ["Ga", 0.5019, 0.0014, 0.5979], ["Ga", 0.6684, 0.3344, 0.594], ["Ga", 0.8338, 0.6705, 0.5964], ["Ga", 0.8351, 0.1702, 0.5979], ["N", 0.1699, 0.668, 0.584], ["N", 0.3337, 0.9997, 0.5835], ["N", 0.1683, 0.1659, 0.5841], ["N", 0.3344, 0.498, 0.5838], ["N", 0.5019, 0.8335, 0.5834], ["N", 0.5013, 0.3343, 0.5815], ["N", 0.6654, 0.6664, 0.5836], ["N", 0.8336, 0.0035, 0.5829], ["N", 0.6698, 0.1684, 0.5832], ["N", 0.8358, 0.5049, 0.5839], ["N", 0.0022, 0.8324, 0.583], ["N", 0.0026, 0.3363, 0.5847], ["Ga", 0.1672, 0.6667, 0.5427], ["Ga", 0.3333, 0.9994, 0.5421], ["Ga", 0.1674, 0.1678, 0.5421], ["Ga", 0.3332, 0.4998, 0.5425], ["Ga", 0.4996, 0.8329, 0.5422], ["Ga", 0.5, 0.3339, 0.5409], ["Ga", 0.666, 0.6662, 0.5419], ["Ga", 0.8327, 0.001, 0.5416], ["Ga", 0.667, 0.166, 0.5419], ["Ga", 0.8349, 0.5013, 0.5421], ["Ga", 0.0009, 0.8327, 0.5417], ["Ga", 0.0007, 0.3342, 0.543], ["N", 0.0, 0.5, 0.5283], ["N", 0.1667, 0.8333, 0.5283], ["N", 0.0, 0.0, 0.5283], ["N", 0.1667, 0.3333, 0.5283], ["N", 0.3333, 0.6667, 0.5283], ["N", 0.3333, 0.1667, 0.5283], ["N", 0.5, 0.5, 0.5283], ["N", 0.6667, 0.8333, 0.5283], ["N", 0.5, 0.0, 0.5283], ["N", 0.6667, 0.3333, 0.5283], ["N", 0.8333, 0.6667, 0.5283], ["N", 0.8333, 0.1667, 0.5283], ["Ga", 0.0, 0.5, 0.4866], ["Ga", 0.1667, 0.8333, 0.4866], ["Ga", 0.0, 0.0, 0.4866], ["Ga", 0.1667, 0.3333, 0.4866], ["Ga", 0.3333, 0.6667, 0.4866], ["Ga", 0.3333, 0.1667, 0.4866], ["Ga", 0.5, 0.5, 0.4866], ["Ga", 0.6667, 0.8333, 0.4866], ["Ga", 0.5, 0.0, 0.4866], ["Ga", 0.6667, 0.3333, 0.4866], ["Ga", 0.8333, 0.6667, 0.4866], ["Ga", 0.8333, 0.1667, 0.4866], ["N", 0.1667, 0.6667, 0.473], ["N", 0.3333, 1.0, 0.473], ["N", 0.1667, 0.1667, 0.473], ["N", 0.3333, 0.5, 0.473], ["N", 0.5, 0.8333, 0.473], ["N", 0.5, 0.3333, 0.473], ["N", 0.6667, 0.6667, 0.473], ["N", 0.8333, 1.0, 0.473], ["N", 0.6667, 0.1667, 0.473], ["N", 0.8333, 0.5, 0.473], ["N", 0.0, 0.8333, 0.473], ["N", 1.0, 0.3333, 0.473], ["Ga", 0.1667, 0.6667, 0.4314], ["Ga", 0.3333, 1.0, 0.4314], ["Ga", 0.1667, 0.1667, 0.4314], ["Ga", 0.3333, 0.5, 0.4314], ["Ga", 0.5, 0.8333, 0.4314], ["Ga", 0.5, 0.3333, 0.4314], ["Ga", 0.6667, 0.6667, 0.4314], ["Ga", 0.8333, 1.0, 0.4314], ["Ga", 0.6667, 0.1667, 0.4314], ["Ga", 0.8333, 0.5, 0.4314], ["Ga", 0.0, 0.8333, 0.4314], ["Ga", 1.0, 0.3333, 0.4314], ["N", 0.0, 0.5, 0.4177], ["N", 0.1667, 0.8333, 0.4177], ["N", 0.0, 0.0, 0.4177], ["N", 0.1667, 0.3333, 0.4177], ["N", 0.3333, 0.6667, 0.4177], ["N", 0.3333, 0.1667, 0.4177], ["N", 0.5, 0.5, 0.4177], ["N", 0.6667, 0.8333, 0.4177], ["N", 0.5, 0.0, 0.4177], ["N", 0.6667, 0.3333, 0.4177], ["N", 0.8333, 0.6667, 0.4177], ["N", 0.8333, 0.1667, 0.4177], ["Ga", 0.0, 0.5, 0.3761], ["Ga", 0.1667, 0.8333, 0.3761], ["Ga", 0.0, 0.0, 0.3761], ["Ga", 0.1667, 0.3333, 0.3761], ["Ga", 0.3333, 0.6667, 0.3761], ["Ga", 0.3333, 0.1667, 0.3761], ["Ga", 0.5, 0.5, 0.3761], ["Ga", 0.6667, 0.8333, 0.3761], ["Ga", 0.5, 0.0, 0.3761], ["Ga", 0.6667, 0.3333, 0.3761], ["Ga", 0.8333, 0.6667, 0.3761], ["Ga", 0.8333, 0.1667, 0.3761], ["N", 0.1667, 0.6667, 0.3625], ["N", 0.3333, 1.0, 0.3625], ["N", 0.1667, 0.1667, 0.3625], ["N", 0.3333, 0.5, 0.3625], ["N", 0.5, 0.8333, 0.3625], ["N", 0.5, 0.3333, 0.3625], ["N", 0.6667, 0.6667, 0.3625], ["N", 0.8333, 1.0, 0.3625], ["N", 0.6667, 0.1667, 0.3625], ["N", 0.8333, 0.5, 0.3625], ["N", 0.0, 0.8333, 0.3625], ["N", 1.0, 0.3333, 0.3625], ["H", 0.3333, 1.0, 0.3407], ["H", 0.1667, 0.1667, 0.3407], ["H", 0.3333, 0.5, 0.3407], ["H", 0.5, 0.8333, 0.3407], ["H", 0.6667, 0.6667, 0.3407], ["H", 0.6667, 0.1667, 0.3407], ["H", 0.8333, 0.5, 0.3407], ["H", 0.0, 0.8333, 0.3407], ["H", 1.0, 0.3333, 0.3407], ["Ga", 0.0007, 0.5025, 0.9983], ["Ga", 0.1624, 0.8354, 0.003], ["Ga", 0.9991, 0.9983, 0.0012], ["Ga", 0.1668, 0.3318, 0.0016], ["Ga", 0.328, 0.6633, 0.0], ["Ga", 0.334, 0.1681, 0.004], ["Ga", 0.4998, 0.5005, 0.9993], ["Ga", 0.6632, 0.8304, 0.0001], ["Ga", 0.4931, 0.9955, 0.9998], ["Ga", 0.6678, 0.3289, 0.9969], ["Ga", 0.83, 0.6648, 0.9987], ["Ga", 0.8355, 0.1654, 0.0016], ["N", 0.1633, 0.6679, 0.0136], ["N", 0.3327, 0.9993, 0.0155], ["N", 0.1657, 0.1649, 0.0151], ["N", 0.3313, 0.4994, 0.0137], ["N", 0.4947, 0.8306, 0.013], ["N", 0.5043, 0.3336, 0.0136], ["N", 0.6653, 0.6669, 0.0136], ["N", 0.8307, 0.9965, 0.014], ["N", 0.6643, 0.16, 0.0124], ["N", 0.8324, 0.4966, 0.0122], ["N", 0.9958, 0.8327, 0.0145], ["N", 0.0004, 0.3368, 0.0137], ["Ga", 0.1658, 0.666, 0.0553], ["Ga", 0.3337, 0.9998, 0.0564], ["Ga", 0.1662, 0.1663, 0.0561], ["Ga", 0.3337, 0.5, 0.0552], ["Ga", 0.4993, 0.8331, 0.0549], ["Ga", 0.5021, 0.3346, 0.055], ["Ga", 0.6669, 0.6667, 0.0549], ["Ga", 0.8327, 0.9991, 0.0554], ["Ga", 0.6659, 0.1662, 0.0546], ["Ga", 0.8332, 0.4994, 0.0541], ["Ga", 0.9985, 0.833, 0.0556], ["Ga", 0.0003, 0.3348, 0.0552], ["N", 0.0, 0.5, 0.0689], ["N", 0.1667, 0.8333, 0.0689], ["N", 0.0, 0.0, 0.0689], ["N", 0.1667, 0.3333, 0.0689], ["N", 0.3333, 0.6667, 0.0689], ["N", 0.3333, 0.1667, 0.0689], ["N", 0.5, 0.5, 0.0689], ["N", 0.6667, 0.8333, 0.0689], ["N", 0.5, 0.0, 0.0689], ["N", 0.6667, 0.3333, 0.0689], ["N", 0.8333, 0.6667, 0.0689], ["N", 0.8333, 0.1667, 0.0689], ["Ga", 0.0, 0.5, 0.1106], ["Ga", 0.1667, 0.8333, 0.1106], ["Ga", 0.0, 0.0, 0.1106], ["Ga", 0.1667, 0.3333, 0.1106], ["Ga", 0.3333, 0.6667, 0.1106], ["Ga", 0.3333, 0.1667, 0.1106], ["Ga", 0.5, 0.5, 0.1106], ["Ga", 0.6667, 0.8333, 0.1106], ["Ga", 0.5, 0.0, 0.1106], ["Ga", 0.6667, 0.3333, 0.1106], ["Ga", 0.8333, 0.6667, 0.1106], ["Ga", 0.8333, 0.1667, 0.1106], ["N", 0.1667, 0.6667, 0.1242], ["N", 0.3333, 1.0, 0.1242], ["N", 0.1667, 0.1667, 0.1242], ["N", 0.3333, 0.5, 0.1242], ["N", 0.5, 0.8333, 0.1242], ["N", 0.5, 0.3333, 0.1242], ["N", 0.6667, 0.6667, 0.1242], ["N", 0.8333, 1.0, 0.1242], ["N", 0.6667, 0.1667, 0.1242], ["N", 0.8333, 0.5, 0.1242], ["N", 0.0, 0.8333, 0.1242], ["N", 1.0, 0.3333, 0.1242], ["Ga", 0.1667, 0.6667, 0.1658], ["Ga", 0.3333, 1.0, 0.1658], ["Ga", 0.1667, 0.1667, 0.1658], ["Ga", 0.3333, 0.5, 0.1658], ["Ga", 0.5, 0.8333, 0.1658], ["Ga", 0.5, 0.3333, 0.1658], ["Ga", 0.6667, 0.6667, 0.1658], ["Ga", 0.8333, 1.0, 0.1658], ["Ga", 0.6667, 0.1667, 0.1658], ["Ga", 0.8333, 0.5, 0.1658], ["Ga", 0.0, 0.8333, 0.1658], ["Ga", 1.0, 0.3333, 0.1658], ["N", 0.0, 0.5, 0.1795], ["N", 0.1667, 0.8333, 0.1795], ["N", 0.0, 0.0, 0.1795], ["N", 0.1667, 0.3333, 0.1795], ["N", 0.3333, 0.6667, 0.1795], ["N", 0.3333, 0.1667, 0.1795], ["N", 0.5, 0.5, 0.1795], ["N", 0.6667, 0.8333, 0.1795], ["N", 0.5, 0.0, 0.1795], ["N", 0.6667, 0.3333, 0.1795], ["N", 0.8333, 0.6667, 0.1795], ["N", 0.8333, 0.1667, 0.1795], ["Ga", 0.0, 0.5, 0.2211], ["Ga", 0.1667, 0.8333, 0.2211], ["Ga", 0.0, 0.0, 0.2211], ["Ga", 0.1667, 0.3333, 0.2211], ["Ga", 0.3333, 0.6667, 0.2211], ["Ga", 0.3333, 0.1667, 0.2211], ["Ga", 0.5, 0.5, 0.2211], ["Ga", 0.6667, 0.8333, 0.2211], ["Ga", 0.5, 0.0, 0.2211], ["Ga", 0.6667, 0.3333, 0.2211], ["Ga", 0.8333, 0.6667, 0.2211], ["Ga", 0.8333, 0.1667, 0.2211], ["N", 0.1667, 0.6667, 0.2347], ["N", 0.3333, 1.0, 0.2347], ["N", 0.1667, 0.1667, 0.2347], ["N", 0.3333, 0.5, 0.2347], ["N", 0.5, 0.8333, 0.2347], ["N", 0.5, 0.3333, 0.2347], ["N", 0.6667, 0.6667, 0.2347], ["N", 0.8333, 1.0, 0.2347], ["N", 0.6667, 0.1667, 0.2347], ["N", 0.8333, 0.5, 0.2347], ["N", 0.0, 0.8333, 0.2347], ["N", 1.0, 0.3333, 0.2347], ["H", 0.3333, 1.0, 0.2565], ["H", 0.1667, 0.1667, 0.2565], ["H", 0.3333, 0.5, 0.2565], ["H", 0.5, 0.8333, 0.2565], ["H", 0.6667, 0.6667, 0.2565], ["H", 0.6667, 0.1667, 0.2565], ["H", 0.8333, 0.5, 0.2565], ["H", 0.0, 0.8333, 0.2565], ["H", 1.0, 0.3333, 0.2565], ["O", 0.6564, 0.9897, 0.9209], ["O", 0.762, 0.462, 0.9071], ["O", 0.0127, 0.7304, 0.6796], ["P", 0.8744, 0.7372, 0.7674], ["La", 0.3734, 0.1854, 0.8011], ["P", 0.9571, 0.2506, 0.8571], ["O", 0.0768, 0.0941, 0.7215], ["O", 0.5742, 0.17, 0.8906], ["P", 0.512, 0.3319, 0.646], ["O", 0.249, 0.7594, 0.6789], ["O", 0.0936, 0.078, 0.8168], ["O", 0.4856, 0.586, 0.7434], ["La", 0.2724, 0.6332, 0.743], ["La", 0.1579, 0.1343, 0.8767], ["O", 0.9094, 0.2481, 0.826], ["O", 0.4909, 0.0552, 0.7812], ["O", 0.2959, 0.3001, 0.708], ["P", 0.4953, 0.7848, 0.8425], ["O", 0.0098, 0.9101, 0.8874], ["O", 0.0017, 0.0277, 0.9617], ["O", 0.9194, 0.1001, 0.865], ["O", 0.1689, 0.8847, 0.9639], ["O", 0.0033, 0.1699, 0.919], ["O", 0.2869, 0.5541, 0.785], ["La", 0.1259, 0.3368, 0.7959], ["O", 0.5251, 0.1353, 0.7302], ["O", 0.8811, 0.1725, 0.9626], ["La", 0.968, 0.7487, 0.9229], ["La", 0.4943, 0.856, 0.6679], ["La", 0.8288, 0.9913, 0.7221], ["O", 0.3754, 0.2012, 0.6351], ["O", 0.8542, 0.87, 0.6787], ["O", 0.41, 0.877, 0.741], ["O", 0.6703, 0.2995, 0.9587], ["O", 0.3001, 0.0119, 0.9196], ["O", 0.8512, 0.6804, 0.9613], ["P", 0.308, 0.0031, 0.9517], ["P", 0.1622, 0.8271, 0.6696], ["La", 0.1557, 0.1361, 0.6695], ["O", 0.8356, 0.7914, 0.7419], ["O", 0.5083, 0.4638, 0.6361], ["O", 0.1813, 0.716, 0.9227], ["P", 0.6397, 0.8448, 0.9294], ["O", 0.3155, 0.3146, 0.9027], ["La", 0.5053, 0.3517, 0.932], ["O", 0.5315, 0.6668, 0.8471], ["O", 0.5039, 0.8167, 0.8109], ["O", 0.6084, 0.7959, 0.7103], ["O", 0.8231, 0.637, 0.868], ["O", 0.9718, 0.1891, 0.6816], ["O", 0.6489, 0.3443, 0.6332], ["O", 0.0283, 0.5188, 0.9574], ["O", 0.5056, 0.9944, 0.6353], ["P", 0.7084, 0.5051, 0.881], ["O", 0.6653, 0.0336, 0.7534], ["O", 0.3563, 0.7403, 0.8583], ["O", 0.1649, 0.8445, 0.6367], ["P", 0.8354, 0.8455, 0.6475], ["O", 0.7554, 0.824, 0.9174], ["O", 0.6023, 0.5668, 0.6995], ["O", 0.144, 0.2917, 0.9631], ["O", 0.2203, 0.9729, 0.682], ["O", 0.9362, 0.0741, 0.777], ["P", 0.9619, 0.9877, 0.7992], ["O", 0.6323, 0.8344, 0.9618], ["La", 0.5275, 0.3509, 0.7303], ["P", 0.013, 0.1653, 0.9505], ["P", 0.8404, 0.1881, 0.6696], ["La", 0.8251, 0.52, 0.6737], ["O", 0.492, 0.488, 0.9617], ["O", 0.8269, 0.9128, 0.8168], ["O", 0.1384, 0.3333, 0.7426], ["O", 0.9645, 0.6668, 0.7597], ["P", 0.5188, 0.0248, 0.7501], ["P", 0.1912, 0.2352, 0.7331], ["O", 0.7897, 0.4671, 0.7288], ["O", 0.2929, 0.6477, 0.9615], ["O", 0.1738, 0.4895, 0.9192], ["O", 0.9685, 0.9714, 0.6335], ["La", 0.7984, 0.2575, 0.9223], ["O", 0.4303, 0.9784, 0.9601], ["O", 0.701, 0.8426, 0.636], ["O", 0.5888, 0.1535, 0.8362], ["O", 0.8264, 0.7067, 0.6366], ["O", 0.5291, 0.3224, 0.6774], ["O", 0.3305, 0.3607, 0.8166], ["O", 0.398, 0.177, 0.8575], ["O", 0.3461, 0.6549, 0.6364], ["La", 0.4293, 0.9035, 0.8984], ["O", 0.3355, 0.1451, 0.964], ["O", 0.7593, 0.6509, 0.7877], ["O", 0.1732, 0.3235, 0.6378], ["O", 0.7166, 0.0629, 0.6841], ["O", 0.0457, 0.5587, 0.7226], ["La", 0.506, 0.5595, 0.7952], ["O", 0.8343, 0.1712, 0.6371], ["P", 0.526, 0.6359, 0.7119], ["La", 0.3439, 0.511, 0.8849], ["La", 0.1639, 0.4979, 0.6648], ["O", 0.1198, 0.3383, 0.8576], ["O", 0.8905, 0.3087, 0.8769], ["La", 0.6938, 0.0599, 0.8044], ["O", 0.2675, 0.2115, 0.758], ["O", 0.5321, 0.3706, 0.7794], ["O", 0.9999, 0.5207, 0.6377], ["O", 0.4973, 0.7405, 0.9151], ["O", 0.8532, 0.3265, 0.6786], ["O", 0.9364, 0.4272, 0.7679], ["O", 0.3827, 0.6003, 0.6978], ["La", 0.7957, 0.8471, 0.8667], ["P", 0.5503, 0.2142, 0.8609], ["O", 0.583, 0.5184, 0.8901], ["P", 0.9281, 0.515, 0.7446], ["P", 0.1711, 0.5919, 0.94], ["O", 0.6076, 0.9175, 0.8582], ["O", 0.6514, 0.3806, 0.8581], ["O", 0.9916, 0.874, 0.7849]]}, "definitions": "The barrier for holes is the channel's valence edge less the insulator's, and that for electrons is the insulator's conduction edge less the channel's. By our own rule, the glass's valence edge passes over one filled level for every 20 anions, which in oxides usually puts it 0.2 to 0.7 eV under the highest, and with nitrogen can put it further. Its conduction edge passes over up to as many empty levels that are spread over fewer than ten atoms.", "run_times": ["r²SCAN and HSE06 on the channel's crystal (4 atoms): 11 s on 16 vCPUs (Intel Xeon).", "melt, quench and vibrations of the glass with PET-MAD, 6 runs (102 atoms): 2,076 to 2,611 s each on 4 vCPUs (AMD EPYC).", "r²SCAN relaxation of the glass in the DFT code, 6 runs (102 atoms): 250 to 768 s each on 16 vCPUs (AMD EPYC, Intel Xeon).", "levels of the glass in the DFT code, once with HSE06 and twice with dielectric-dependent PBE0, 6 runs (102 atoms): 249 to 305 s each on 16 vCPUs (AMD EPYC).", "melt and quench of the insulator on the channel with PET-MAD, 10 runs (285 atoms): 824 to 2,531 s each on 16 vCPUs (AMD EPYC, Intel Xeon).", "r²SCAN relaxation of the stack in the DFT code, 10 runs (375 atoms): 431 to 1,050 s each on 16 vCPUs (AMD EPYC, Intel Xeon)."]}